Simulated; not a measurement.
{"formula": "RbTlHfSe3", "space_group": "P2_1/m", "property": "Bader charges", "method": {"name": "r²SCAN+rVV10, with Bader's analysis of the density", "program": "our DFT code", "known_error": "In our tests on over 100 crystals, our DFT code's and VASP's mean charges of an element differed by 0.01 e in the median, and by about 0.3 e at most, in perchlorates, where our DFT code's match a calculation with all the electrons."}, "notes": ["Sites are numbered by element in the order of the structure's list, and are given only where an element's atoms differ by 0.05 e or more.", "A Bader charge is not an oxidation state: in a salt it's usually smaller, and in an alloy it also counts how the atoms share the space.", "Our own script averages the atoms' charges, and gives any maximum of the density on a bond between two like atoms of a non-metal or metalloid to those atoms.", "The values leave out spin–orbit coupling.", "The remaining notes are on the crystal's structure and ground state.", "The gap in r²SCAN+rVV10 is typically 20 to 30% too narrow, by our tests."], "values": {"mean_charges_e": {"Rb": 0.79, "Tl": 0.5, "Hf": 2.1, "Se": -1.13}, "charges_of_unlike_sites_e": {"Se1": -1.06, "Se2": -1.1, "Se3": -1.24}, "mean_basin_volumes_Å3": {"Rb": 27.8, "Tl": 32.1, "Hf": 13.7, "Se": 33.7}}, "structure": {"cell": {"a": 8.497, "b": 3.938, "c": 10.531, "beta": 97.77}, "sites": [["Rb", "2e", 0.0917, 0.25, 0.1702], ["Tl", "2e", 0.7524, 0.25, 0.5], ["Hf", "2e", 0.4046, 0.25, 0.8319], ["Se", "2e", 0.1409, 0.25, 0.6856], ["Se", "2e", 0.4701, 0.25, 0.2922], ["Se", "2e", 0.6868, 0.25, 0.011]], "relaxed_in": "r²SCAN+rVV10", "starting_structure": "a calculated one, made by putting other elements into a structure from the Materials Project or the Crystallography Open Database and relaxing it with the learned potential PET-OMat"}, "ground_state": {"method": "r²SCAN+rVV10", "program": "our DFT code", "energy_above_hull_meV_per_atom": 0, "magnetic_order": "none"}, "run_times": {"this_property": ["Our DFT code, r²SCAN+rVV10 single point with Bader charges (12 atoms, 120 k-points): 19 s on 16 vCPUs (Intel Xeon)."]}}